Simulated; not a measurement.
{"series": "XPS lines: the dangling bond left at site 193 in a stack of amorphous HfO₂ on monolayer MoS₂, and in stacks of the same bonding, by the sheet's metal", "what_changes": "the sheet's metal. The atom with the hole differs too, as each member says", "about": "These values are gathered from the members' own records, and the series may have further members that aren't given here. A pair of members is compared in the methods that have both. The methods disagree on it if two put it in opposite orders, each by more than any stated margin, and it's otherwise too close to tell if one is within that margin. Signs are counted likewise. A percentage is null where the mean size is within the margin. Agreement between methods doesn't show that they're right.", "quantities": [{"quantity": "the change that the defect makes in an atom's O 1s binding energy, in eV, with the defect in charge −1", "methods_and_checks": [{"for": ["Mo: a dangling bond on O, backed by two Hf (built at H193), 1.2 Å into the amorphous HfO₂ from interface 1: O162, 0.0 Å from the defect's centre, with bonds to two Hf", "Mo: a dangling bond on O, backed by two Hf (built at H193), 1.2 Å into the amorphous HfO₂ from interface 1: O98, 2.6 Å from the defect's centre, with bonds to four Hf"], "about": "XPS binding energies by ΔSCF in VASP 6.6.1, with plane waves to 420 eV and PAW potentials, in the screened hybrid HSE06, the meta-GGA r²SCAN and the GGA PBEsol, each self-consistent. A binding energy is the total energy with one core electron taken from one atom, less the ground state's, with the atoms held. The valence electrons relax about the hole. The hole is spherical and has no spin, and the other core electrons are frozen, so there are no multiplets, spin–orbit splittings, satellites or widths. The structures were relaxed beforehand in our DFT code's HSE06 with D3(BJ). The runs have the one k-point (¼, ¼, ¼). The electron leaves the cell, and the hole's periodic images are removed by this study's own solution of Komsa and Pasquarello's model, with the layers' calculated optical permittivities. That leaves a lone hole at its nearest interface, with the thick layer on each side going on for ever, and with any layer of under 8.5 Å between them as it is. No layer has free carriers. That model has 0.9 Å of vacuum on each side of the monolayer, which best fitted the calculated potential about holes in such stacks. The defect has the lowest form that a search found near its site, from starts that were built by rule or proposed by learned potentials. It's named as it was built, and its bonds show what it became. Only a few of the added and near atoms have a hole. Most near ones were picked for a bond to an added atom or for the largest change of their potential in our DFT code, so they aren't typical. Each charge has the spin that a search for lower electronic states found in our DFT code, and keeps it with the hole. Of the charges that stayed at the defect, those given are up to three that HSE06 has lowest as the Fermi level crosses the gap of monolayer MoS₂, with the one at its top, and the neutral one of a bare O vacancy. None under −4 was tried, and those over +4 only for some impurities and added protons. The defect's own images are removed by that model too, with static permittivities, and its cell is lined up with the clean stack at the far atoms. Each binding energy is calculated as a difference from the same line in a gas, and put on an absolute scale by the measured O 1s at 539.9 eV in H₂O (as given in Huang, J. Chem. Theory Comput., 20, 7990, 2024). A shift uses no measured value. The valence edge of monolayer MoS₂ is the lone sheet's, at the layer's middle in the clean stack, in each functional's own bands, and a crystal's includes spin–orbit coupling. Its distance from this cell's last filled level is our DFT code's, with r²SCAN's for PBEsol. A measurement from the Fermi level is higher by that level's height over the edge. Against measurements, this study's HSE06 values (r²SCAN's at metals) were off on average by 0.32 eV (28.4%) in 55 shifts of atoms at interfaces or defects (with the right sign in 50 of the 51 of 0.3 eV or more), 0.33 eV (12.1%) in 16 shifts between layers (with the right sign in 16 of the 16 of 0.3 eV or more) and 0.42 eV (42% of a typical shift of 1 eV) in 38 lines counted from another element's or from a metal's Fermi level. Our marks are 25% with nine right signs in ten for each of the first two groups, and 0.5 eV for the third. By those, the first misses. Without GeO₂'s values, whose miss led us to change Ge's PAW file, the first group was 0.29 eV (26.6%) off, and the first misses. 49 more measured values have no calculated one. A measured peak's assignment to a bonding is itself often inferred, and some were measured on another shell, as Ga's and Ge's 3d. Of the shifts in the first two groups, O's 12 were 0.50 eV (32.1%) off. As a test of the frozen core, HSE06's shifts between gas molecules were set against all-electron ΔSCF in PySCF: O 1s was, on average over 15 shifts, 0.02 eV (1%) off. Each value is one atom's, in one small model, and atoms of one bonding differ by a few tenths of an eV in a glass. The core is frozen but for the hole."}, {"for": ["W: a dangling bond on O, backed by two Hf (built at H193), 1.2 Å into the amorphous HfO₂ from interface 1: O162, 0.0 Å from the defect's centre, with bonds to two Hf"], "about": "XPS binding energies by ΔSCF in VASP 6.6.1, with plane waves to 420 eV and PAW potentials, in the screened hybrid HSE06, the meta-GGA r²SCAN and the GGA PBEsol, each self-consistent. A binding energy is the total energy with one core electron taken from one atom, less the ground state's, with the atoms held. The valence electrons relax about the hole. The hole is spherical and has no spin, and the other core electrons are frozen, so there are no multiplets, spin–orbit splittings, satellites or widths. The structures were relaxed beforehand in our DFT code's HSE06 with D3(BJ). The runs have the one k-point (¼, ¼, ¼). The electron leaves the cell, and the hole's periodic images are removed by this study's own solution of Komsa and Pasquarello's model, with the layers' calculated optical permittivities. That leaves a lone hole at its nearest interface, with the thick layer on each side going on for ever, and with any layer of under 8.5 Å between them as it is. No layer has free carriers. That model has 0.9 Å of vacuum on each side of the monolayer, which best fitted the calculated potential about holes in such stacks. The defect has the lowest form that a search found near its site, from starts that were built by rule or proposed by learned potentials. It's named as it was built, and its bonds show what it became. Only a few of the added and near atoms have a hole. Most near ones were picked for a bond to an added atom or for the largest change of their potential in our DFT code, so they aren't typical. Each charge has the spin that a search for lower electronic states found in our DFT code, and keeps it with the hole. Of the charges that stayed at the defect, those given are up to three that HSE06 has lowest as the Fermi level crosses the gap of monolayer WS₂, with the one at its top, and the neutral one of a bare O vacancy. None under −4 was tried, and those over +4 only for some impurities and added protons. The defect's own images are removed by that model too, with static permittivities, and its cell is lined up with the clean stack at the far atoms. Each binding energy is calculated as a difference from the same line in a gas, and put on an absolute scale by the measured O 1s at 539.9 eV in H₂O (as given in Huang, J. Chem. Theory Comput., 20, 7990, 2024). A shift uses no measured value. The valence edge of monolayer WS₂ is the lone sheet's, at the layer's middle in the clean stack, in each functional's own bands, and a crystal's includes spin–orbit coupling. Its distance from this cell's last filled level is our DFT code's, with r²SCAN's for PBEsol. A measurement from the Fermi level is higher by that level's height over the edge. Against measurements, this study's HSE06 values (r²SCAN's at metals) were off on average by 0.32 eV (28.4%) in 55 shifts of atoms at interfaces or defects (with the right sign in 50 of the 51 of 0.3 eV or more), 0.33 eV (12.1%) in 16 shifts between layers (with the right sign in 16 of the 16 of 0.3 eV or more) and 0.42 eV (42% of a typical shift of 1 eV) in 38 lines counted from another element's or from a metal's Fermi level. Our marks are 25% with nine right signs in ten for each of the first two groups, and 0.5 eV for the third. By those, the first misses. Without GeO₂'s values, whose miss led us to change Ge's PAW file, the first group was 0.29 eV (26.6%) off, and the first misses. 49 more measured values have no calculated one. A measured peak's assignment to a bonding is itself often inferred, and some were measured on another shell, as Ga's and Ge's 3d. Of the shifts in the first two groups, O's 12 were 0.50 eV (32.1%) off. As a test of the frozen core, HSE06's shifts between gas molecules were set against all-electron ΔSCF in PySCF: O 1s was, on average over 15 shifts, 0.02 eV (1%) off. Each value is one atom's, in one small model, and atoms of one bonding differ by a few tenths of an eV in a glass. The core is frozen but for the hole."}], "members": [{"member": "Mo: a dangling bond on O, backed by two Hf (built at H193), 1.2 Å into the amorphous HfO₂ from interface 1: O162, 0.0 Å from the defect's centre, with bonds to two Hf", "HSE06": -2.54, "r²SCAN": -2.49, "PBEsol": -2.3}, {"member": "Mo: a dangling bond on O, backed by two Hf (built at H193), 1.2 Å into the amorphous HfO₂ from interface 1: O98, 2.6 Å from the defect's centre, with bonds to four Hf", "HSE06": -0.45, "r²SCAN": -0.42, "PBEsol": -0.39}, {"member": "W: a dangling bond on O, backed by two Hf (built at H193), 1.2 Å into the amorphous HfO₂ from interface 1: O162, 0.0 Å from the defect's centre, with bonds to two Hf", "HSE06": -2.56, "r²SCAN": -2.51, "PBEsol": -2.32}], "agreement": {"margin": 0.1, "all methods": {"on_each_member's_sign": {"agree": 3, "disagree": 0}, "on_each_pair's_order": {"agree": 2, "disagree": 0, "too_close_to_tell": 1}}, "r²SCAN against HSE06": {"on_each_member's_sign": {"agree": 3, "disagree": 0}, "on_each_pair's_order": {"agree": 2, "disagree": 0, "too_close_to_tell": 1}, "mean_difference": 0.0433, "mean_absolute_difference_as_percent_of_the_mean_size": 2.3, "mean_absolute_difference_in_changes_between_members_as_percent_of_their_mean_size": 0.9}, "PBEsol against HSE06": {"on_each_member's_sign": {"agree": 3, "disagree": 0}, "on_each_pair's_order": {"agree": 2, "disagree": 0, "too_close_to_tell": 1}, "mean_difference": 0.18, "mean_absolute_difference_as_percent_of_the_mean_size": 9.7, "mean_absolute_difference_in_changes_between_members_as_percent_of_their_mean_size": 8.5}}}]}